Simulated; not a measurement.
{"fragment": "SiHCl2", "formula": "SiHCl2", "covered_by": "Ni*, 24 in the cell, or 22.9 a nm²", "face": "δ-Ni₂Si(100)", "about": "Part of a network of reactions for the thermal atomic layer deposition of Ni2Si on itself. The slab was cut from the crystal at rev-vdW-DF2's lattice (a = 5.016, b = 3.715, c = 7.040 Å), and is 6.9 Å thick, with its lowest 44% of atoms held and Ni outermost. In rev-vdW-DF2 it had the lowest surface energy, by only 1 to 3%, of 57 endings of 9 low-index faces that aren't polar, each in its smallest cell, at chemical potentials midway between those of the film's equilibria with its two neighbouring solids. In rev-vdW-DF2's tests of this slab with Cl, CO and an adatom, a finer k-mesh than the energies' moved an energy of adsorption by up to 0.007 eV (0.5%), a wider cell (where the site was the same) by 0.009 eV (0.7%), and more held layers by 0.07 eV (5.0%), where the percentages are of those energies' mean size. The film is taken to be this form of the crystal, though it may grow in another, or be amorphous.", "method": "Plane-wave PAW DFT in our DFT code. rev-vdW-DF2 made the structures and vibrations, from starts that learned potentials proposed, and r²SCAN+rVV10, optB88-vdW and RPBE are single points on those structures. optB88-vdW is close kin to rev-vdW-DF2, so their agreement shows little. RPBE has no dispersion, so it binds large fragments too weakly, to the slab and to each other. A star marks what is adsorbed. Energies are electronic, with no zero-point energy unless they say so. PET-MAD ran with D3 dispersion. The slab is Ni48Si24, with its lowest 32 atoms held, in a cell of 1.05 nm² by 25 Å, with a dipole correction. Its k-mesh is 2×2 shifted for structures and 3×3 for energies, which are extrapolated from a Gaussian smearing of 0.2 eV. Each energy had a search for lower electronic states. rev-vdW-DF2's also tested for a magnet, and the other methods have spin only where it found one. In a bond or a structure the slab's atoms are marked (s) and the layer's (l), and z is from the slab's highest atom under the layer alone. Atoms count as bonded within 1.22 times the sum of their covalent radii plus 0.1 Å, and hollows of different stacking aren't told apart. Wavenumbers are with the slab held still, so by the reduced mass the stretch of a bond to one of its atoms is too low, by up to about half where that atom is much the lighter. The layer is held still too, so the stretch of a heavy atom's bond to one of its light atoms can be several times too low. The layer serves as the surface. Its atoms stay near their places in the lowest arrangement found in which all touch the slab, and none of the slab's moves by over about 1.8 Å. Each energy is taken against that layer alone. Whatever the equation names is added to the whole layer. Whether such a layer would form, or last at a process's temperature, isn't tested here.", "the_layer_alone_in_rev-vdW-DF2": {"copies_by_their_bonds": {"Ni to 1 Ni": 8, "Ni to 3 Ni and 2 Si": 4, "Ni to 3 Ni": 4, "Ni to 1 Ni and 1 Si": 4, "Ni to 4 Ni and 1 Si": 4}, "contacts_of_bonding_length_between_copies": {"Ni–Ni": 72}}, "known_errors": ["Against 9 binding energies of H, O and small molecules on Ru, Rh and Ir, derived from measurements, the mean absolute error was 0.33 eV (29% of the mean size) in rev-vdW-DF2, 0.49 (43%) in r²SCAN+rVV10, 0.33 (29%) in optB88-vdW and 0.29 (25%) in RPBE. In rev-vdW-DF2, all of them were too strong. RPBE's error is mostly that of NH₃ and two alkanes, which it binds too weakly or not at all. In rev-vdW-DF2, 7 differences between them of over 0.2 eV (0.61 on average) were 25% off, and 100% had the right sign. So rev-vdW-DF2 missed our pass mark (0.2 eV and 25%, with differences under 50% off and 85% right in sign). Trends between faces are barely tested. No measured case had a halogen, a precursor or a large ligand, or was on Mo or a compound.", "That check is of clean faces. Among spectators only two values were checked, water's binding among O on Ru and CO's barrier to burning among O on Rh (with 0.44 of a layer, against the measured 0.5), and the mean absolute error was 0.18 eV (20% of the mean size) in rev-vdW-DF2, 0.33 (37%) in r²SCAN+rVV10, 0.18 (21%) in optB88-vdW and 0.27 (30%) in RPBE. These are too few for a pass.", "A lower arrangement may exist. A fragment that is no step's reactant has seldom had such a start.", "Of 161 random states and tops on covered faces, a search twice as long from another seed found one lower by over 0.1 eV for 29 (18%), by 1.12 eV at most, and only a higher one for 25. It found one for 1 of the 2 that had none.", "In 14 random cases with no spin in the narrower cells, VASP's r²SCAN+rVV10 gave the saddles' heights over their two ends within 0.008 eV of this program's on average (1.0% of their mean size), and 0.04 eV at worst."], "search": "The learned potential PET-MAD relaxed 112 starts, and then 64 changes to the lowest. Another learned potential relaxed the lowest again, with more starts. DFT relaxed 5 of the proposed structures.", "reaction": "2 HCl(g) + SiH4(g) → SiHCl2* + 2.5 H2(g)", "its_energy_eV": {"covered": {"rev-vdW-DF2": -4.08, "r²SCAN+rVV10": -4.37, "optB88-vdW": -4.0, "RPBE": -2.91, "range": "1.46 eV, 38% of their mean size (0.37 eV without RPBE)", "signs": "agree"}, "clean": {"rev-vdW-DF2": -3.38, "r²SCAN+rVV10": -3.76, "optB88-vdW": -3.24, "RPBE": -2.33}}, "rise_from_the_clean_face_eV": {"rev-vdW-DF2": -0.7, "r²SCAN+rVV10": -0.61, "optB88-vdW": -0.76, "RPBE": -0.58, "range": "0.18 eV, 27% of their mean size (0.15 eV without RPBE)", "signs": "agree"}, "in_rev-vdW-DF2": {"bonded": "Cl to 1 Ni (×2); Si to 5 Ni; H to 1 Ni", "bonded_on_the_clean_face": "Si to 3 Ni; H to 1 Ni; Cl to 1 Ni", "bonds_to_the_slab_Å": {"Cl1–Ni(l)": [2.27], "Si2–Ni(l)": [2.22, 2.22, 2.41, 2.51, 2.62], "H3–Ni(l)": [1.55], "Cl4–Ni(l)": [2.37]}, "own_bonds_Å": {"Cl1–Si2": 2.33, "Si2–H3": 1.75, "Si2–Cl4": 2.2}, "bader_charge_e": -0.11, "bader_charges_e": {"Cl1": -0.59, "Si2": 1.5, "H3": -0.36, "Cl4": -0.65}, "work_function_eV": {"the_layer_alone": 4.95, "with_it": 5.1}, "moment_of_the_cell_μB": {"the_layer_alone": 10.81, "with_it": 9.46}, "wavenumbers_cm-1": "54 88 93 125 168 184 263 310 372 394 805 1643", "structure_Å": "Cl1 0.00 0.00 4.31; Si2 0.66 1.74 2.90; H3 -0.56 2.81 3.58; Cl4 2.22 2.44 4.29; Ni(l) 0.02 -1.29 2.44; Ni(l) 1.11 2.46 0.54; Ni(l) 3.17 1.94 2.18; Ni(l) -0.63 0.77 1.11; Ni(l) -1.03 2.95 2.11; Ni(l) 1.64 0.27 1.56"}, "doubts": ["Some of these results are doubtful; see the notes after them."], "notes_on_the_results": {"doubts": ["SiHCl2* has a moment in r²SCAN+rVV10 that differs from rev-vdW-DF2's by over 2 μB, so that energy may include the slab's own magnetism.", "The layer alone has a moment in r²SCAN+rVV10 that differs from rev-vdW-DF2's by over 2 μB, so that energy may include the slab's own magnetism."]}, "run_times": ["a search for a fragment's layers with the learned potential PET-MAD (97 atoms): 2,556 s on 16 vCPUs (AMD EPYC).", "anneals by molecular dynamics, and relaxations with a learned potential, and not DFT (96 atoms): 114 s on one shared H100.", "relaxations with a learned potential, and not DFT, 2 runs (96 to 100 atoms): 1 to 15 s each on one shared H100.", "rev-vdW-DF2 relaxation of a slab in our DFT code, 10 runs (96 to 100 atoms): 219 to 462 s each on 16 vCPUs (AMD EPYC, Intel Xeon).", "rev-vdW-DF2 single point on a slab in our DFT code, with a search for lower electronic states, 4 runs (96 to 100 atoms): 241 to 910 s each on 16 vCPUs (AMD EPYC, Intel Xeon).", "a search for a fragment's poses with the learned potential PET-MAD (100 atoms): 721 s on 16 vCPUs (AMD EPYC).", "r²SCAN+rVV10 single point on a slab in our DFT code, with a search for lower electronic states, 2 runs (96 to 100 atoms): 1,243 to 1,802 s each on 16 vCPUs (Intel Xeon).", "optB88-vdW single point on a slab in our DFT code, with a search for lower electronic states, 2 runs (96 to 100 atoms): 289 to 943 s each on 16 vCPUs (AMD EPYC, Intel Xeon).", "RPBE single point on a slab in our DFT code, with a search for lower electronic states, 2 runs (96 to 100 atoms): 274 to 425 s each on 16 vCPUs (AMD EPYC, Intel Xeon).", "rev-vdW-DF2 force constants of an adsorbate by finite differences in our DFT code (100 atoms): 771 s on 16 vCPUs (AMD EPYC)."]}